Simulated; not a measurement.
{"material": "amorphous SiO₂/largely crystalline HfO₂ with an oxide layer of 50% Ca and 50% Mg, at 10.9×10¹⁴ cations/cm²", "family": "thinner and thicker dipole layers between amorphous silica and largely crystalline hafnia", "design": {"dopant": "Ca", "codopant": "Mg", "share": 50, "cations": 12}, "added_cations_1e14_per_cm2": {"Ca": 5.44, "Mg": 5.44}, "method": "Learned potentials made this structure. NEP89 quenched the two films, and PET-MAD relaxed them, and then, with every mass set to 25 u, melted the middle of the stack at 5000 K, held it at 3200 K for 4.5 ps, cooled it to 1400 K in 9 ps and then to 100 K, and relaxed it. r²SCAN at 500 eV (PAW, Γ point, dipole correction) then relaxed it for up to 12 steps, towards 0.12 eV/Å. Atoms tagged 0 stayed where the potentials put them, and those tagged 2 moved as one body. The undoped stacks' and crystalline oxides' values were calculated beforehand in the DFT code, with the same PAW files. A threshold shift is the vacuum step of a blank, which is the same stack with a layer of HfO₂, less this stack's. The blank's layer has as many cations as this one. What HSE06 adds to the blank is taken from a blank with eight. No cell was tested for whether bonds still join the silica to the hafnia.", "check_against_measurements": "At this dose the method failed its check. With La, Al and Y, mean shifts from the blank were 0.37 V off, where predicting no shift gives 0.29, though the three came out in the measured order. From the stack with no layer, which wasn't the check's zero, they were 0.20 V off. The measured values were interpolated or scaled from other doses, and the other elements and quantities are unchecked at this one. No measured shift was compared for Ca. Measured with Mg alone, in other stacks: −0.2 V (Ritzenthaler et al., ICICDT 2015) and −0.5 V (Sato et al., VLSI Symposium 2008), both at unknown doses.", "limits": "There is no silicon channel, gate metal or fixed charge, and the layer was put at the interface by hand. The potentials have no explicit long-range electrostatics. PET-MAD's energies favour large dipoles more than r²SCAN's do, so it probably exaggerates differences between layers. The slab's free faces can set its gap. The melt's height is fixed by an assumed volume for each oxide, which the added thickness mostly repeats.", "note": "This is one small glass. Its step scatters from glass to glass by 0.6 to 1.2 V, depending on the layer, so only the mean of many is a prediction. A state's shares are as the DFT code divides it among the atoms, and another division would give other shares.", "zero_of_the_shifts": "The blank only adds HfO₂ to HfO₂, which should shift nothing, yet its vacuum step lies 0.41 ± 0.05 V from that of the stack with no layer, for an unknown cause. So the zero of these shifts is unsure by about that much, and those from the blank were mostly more negative than the measured ones.", "threshold_shift_of_all_cells_V": {"mean": -1.0, "standard_error": 0.08, "cells": 127, "mean_from_the_stack_with_no_layer": -0.579}, "r2SCAN": {"vacuum_step_hafnia_less_silica_eV": 0.09, "slab_gap_eV": 3.627, "highest_filled_state_shares": {"Si": 0.0, "O": 0.94, "Hf": 0.05, "Mg": 0.0, "Ca": 0.01}, "lowest_empty_state_shares": {"Si": 0.13, "O": 0.65, "Hf": 0.03, "Mg": 0.1, "Ca": 0.1}, "threshold_shift_V": -2.651, "largest_force_left_eV_per_angstrom": 0.126, "dopants": {"Ca": {"effective_coordination_number": 4.95, "oxygen_bond_angstrom": 2.32, "share_of_its_oxygens_on_Si": 0.46, "share_of_its_oxygens_on_Hf": 0.62}, "Mg": {"effective_coordination_number": 3.8, "oxygen_bond_angstrom": 1.995, "share_of_its_oxygens_on_Si": 0.5, "share_of_its_oxygens_on_Hf": 0.5}}, "Si_O_Si_bridges": 42, "oxygens_on_one_Si": 12, "O_O_bonds": 0}, "structure_from_the_learned_potentials": {"cell_angstrom": [10.5, 10.5, 29.0], "elements": "Si O O O O O Si Si Si O O Si O O O O Si O Si O O Si Si O O O Si O O Si O O Si Si O Si O Si O O Si Si Si O O O O O Si O O O O O O O O O Si O O O Si O Si O Si O O O Si O Hf Hf Hf O O O O O O O O O O O O Hf Hf Hf O O Hf Hf Hf O Hf Hf O Hf Hf O O O O O Hf O O O Hf Hf O Hf O O O Hf O Hf O O O O O O O O Hf O O O O O O Hf Hf Hf O Hf O O O O O Mg O O Ca O O Mg Ca O Ca O Ca O Mg Ca Mg Mg Mg O Ca O O O", "tags": "111000101110100101011000000101000111100011001001010100101011011010010101222211222112211111121122212121211122111121112212211112222212212122211122111111111111111111111111", "positions_angstrom": [[8.716, 5.531, 11.363], [8.984, 5.248, 9.811], [5.624, 9.17, 10.398], [1.648, 9.165, 5.593], [3.771, 7.743, 5.215], [7.476, 1.032, 5.856], [1.898, 2.097, 13.173], [8.667, 5.42, 8.269], [6.888, 6.78, 13.188], [5.132, 10.261, 12.987], [6.792, 3.32, 10.867], [5.131, 8.196, 6.002], [10.476, 5.258, 14.833], [7.151, 5.95, 8.149], [3.136, 3.356, 7.158], [6.698, 8.374, 12.792], [9.757, 3.975, 6.247], [8.89, 4.04, 12.075], [4.71, 3.02, 7.13], [4.256, 3.506, 10.949], [2.074, 4.202, 9.416], [0.182, 9.459, 6.209], [2.316, 7.725, 5.911], [6.136, 0.165, 7.878], [9.752, 8.157, 5.872], [8.655, 4.036, 7.435], [6.038, 0.501, 6.318], [4.169, 7.876, 12.217], [9.465, 2.635, 5.441], [2.788, 4.144, 10.881], [4.958, 1.707, 6.192], [1.26, 6.576, 5.492], [10.224, 6.617, 6.056], [5.343, 8.996, 12.024], [1.594, 8.097, 11.805], [5.458, 2.698, 10.223], [5.65, 6.177, 13.959], [5.891, 5.716, 7.16], [1.317, 1.88, 8.46], [0.708, 3.971, 6.964], [6.307, 10.398, 9.524], [7.737, 2.861, 12.133], [0.189, 0.71, 8.618], [9.818, 6.382, 7.628], [8.465, 1.473, 11.722], [0.458, 9.828, 7.785], [9.933, 0.17, 5.493], [5.641, 1.106, 10.382], [9.016, 1.282, 6.209], [2.292, 0.604, 12.741], [6.062, 6.858, 5.986], [10.463, 0.442, 10.197], [9.345, 1.273, 7.83], [4.539, 5.926, 8.052], [3.376, 7.513, 9.847], [2.402, 7.455, 7.521], [7.249, 6.082, 11.748], [9.585, 5.311, 5.318], [8.965, 5.684, 15.231], [1.922, 3.173, 11.859], [4.741, 8.423, 7.573], [2.68, 5.637, 11.564], [8.996, 0.14, 11.021], [5.104, 2.772, 8.674], [2.9, 7.287, 11.377], [5.697, 9.625, 5.496], [1.774, 3.389, 8.029], [9.924, 6.362, 11.973], [5.662, 4.224, 6.56], [2.845, 2.646, 14.383], [3.788, 7.325, 8.328], [7.909, 10.22, 9.884], [4.347, 4.511, 23.345], [7.847, 9.763, 23.363], [6.097, 1.846, 22.248], [7.847, 0.731, 21.971], [4.318, 7.215, 18.202], [7.036, 2.819, 13.555], [6.099, 8.469, 23.733], [4.348, 3.258, 21.76], [7.851, 8.513, 21.778], [9.53, 9.833, 19.832], [0.697, 4.89, 17.96], [6.095, 5.658, 23.778], [6.094, 0.412, 23.784], [5.92, 1.41, 15.592], [6.211, 2.09, 20.185], [2.398, 6.226, 18.223], [4.318, 8.534, 19.73], [6.176, 6.016, 18.405], [6.073, 7.379, 20.173], [4.347, 0.73, 21.963], [7.936, 2.226, 15.596], [0.883, 3.45, 19.562], [4.347, 9.765, 23.36], [0.847, 0.732, 21.964], [0.847, 4.512, 23.351], [7.833, 3.286, 19.545], [4.35, 8.51, 21.777], [5.914, 0.386, 17.392], [7.846, 4.511, 23.349], [0.686, 7.447, 18.132], [2.597, 0.415, 23.781], [7.719, 7.424, 18.246], [7.492, 2.132, 17.673], [4.463, 1.862, 18.148], [2.599, 7.101, 22.258], [9.594, 3.219, 23.724], [9.597, 2.165, 19.954], [5.883, 4.524, 19.645], [4.419, 3.129, 19.679], [0.77, 8.85, 19.626], [9.6, 8.471, 23.734], [9.526, 6.067, 18.575], [2.432, 6.64, 16.266], [1.271, 2.25, 17.963], [7.848, 5.986, 21.965], [9.596, 1.849, 22.252], [9.245, 6.794, 16.407], [9.599, 7.102, 22.259], [2.599, 5.66, 23.778], [2.744, 9.842, 19.777], [7.905, 4.867, 18.202], [9.567, 7.352, 20.134], [2.589, 2.061, 20.136], [2.598, 3.219, 23.716], [0.843, 3.259, 21.767], [9.598, 0.414, 23.785], [2.597, 1.848, 22.247], [7.847, 3.259, 21.763], [9.664, 4.599, 19.939], [9.597, 5.659, 23.779], [0.849, 5.984, 21.964], [2.487, 7.302, 20.069], [0.848, 8.51, 21.777], [7.75, 8.913, 19.619], [0.847, 9.766, 23.359], [6.098, 7.102, 22.257], [6.096, 3.217, 23.718], [2.628, 0.728, 18.31], [9.823, 1.895, 16.055], [5.46, 5.474, 16.675], [4.349, 5.984, 21.96], [2.597, 8.472, 23.731], [2.899, 4.494, 19.203], [6.63, 10.129, 14.284], [0.221, 8.943, 14.678], [3.842, 10.303, 16.91], [4.541, 7.375, 15.82], [0.995, 10.062, 17.966], [8.27, 6.741, 14.103], [1.15, 9.963, 11.721], [3.894, 0.619, 14.71], [8.262, 0.449, 14.66], [0.946, 3.425, 16.031], [0.366, 2.182, 13.644], [9.651, 0.853, 18.095], [7.831, 9.975, 17.778], [10.16, 0.4, 14.6], [5.583, 4.183, 14.91], [10.193, 7.98, 13.039], [0.714, 7.64, 16.066], [7.909, 8.44, 16.541], [9.646, 9.626, 12.072], [0.436, 4.567, 12.866], [6.152, 9.11, 15.908], [5.788, 9.821, 19.254], [8.045, 4.371, 15.431]]}, "structure_after_r2SCAN": {"cell_angstrom": [10.5, 10.5, 29.0], "elements": "Si O O O O O Si Si Si O O Si O O O O Si O Si O O Si Si O O O Si O O Si O O Si Si O Si O Si O O Si Si Si O O O O O Si O O O O O O O O O Si O O O Si O Si O Si O O O Si O Hf Hf Hf O O O O O O O O O O O O Hf Hf Hf O O Hf Hf Hf O Hf Hf O Hf Hf O O O O O Hf O O O Hf Hf O Hf O O O Hf O Hf O O O O O O O O Hf O O O O O O Hf Hf Hf O Hf O O O O O Mg O O Ca O O Mg Ca O Ca O Ca O Mg Ca Mg Mg Mg O Ca O O O", "tags": "111000101110100101011000000101000111100011001001010100101011011010010101222211222112211111121122212121211122111121112212211112222212212122211122111111111111111111111111", "positions_angstrom": [[8.648, 5.518, 11.358], [8.982, 5.241, 9.809], [5.601, 9.105, 10.319], [1.648, 9.165, 5.593], [3.771, 7.743, 5.215], [7.476, 1.032, 5.856], [1.922, 2.085, 13.09], [8.667, 5.42, 8.269], [6.74, 6.672, 13.13], [5.045, 10.177, 12.864], [6.818, 3.288, 10.747], [5.131, 8.196, 6.002], [10.251, 5.027, 14.73], [7.151, 5.95, 8.149], [3.136, 3.356, 7.158], [6.649, 8.28, 12.728], [9.757, 3.975, 6.247], [8.861, 4.041, 12.084], [4.71, 3.02, 7.13], [4.232, 3.437, 10.962], [2.085, 4.216, 9.39], [0.182, 9.459, 6.209], [2.316, 7.725, 5.911], [6.136, 0.165, 7.878], [9.752, 8.157, 5.872], [8.655, 4.036, 7.435], [6.038, 0.501, 6.318], [4.189, 7.756, 12.155], [9.465, 2.635, 5.441], [2.77, 4.088, 10.86], [4.958, 1.707, 6.192], [1.26, 6.576, 5.492], [10.224, 6.617, 6.056], [5.314, 8.91, 11.942], [1.595, 7.999, 11.81], [5.446, 2.66, 10.216], [5.496, 6.068, 13.879], [5.891, 5.716, 7.16], [1.317, 1.88, 8.46], [0.708, 3.971, 6.964], [6.281, 10.375, 9.516], [7.706, 2.858, 12.07], [0.189, 0.71, 8.618], [9.818, 6.382, 7.628], [8.523, 1.518, 11.664], [0.458, 9.828, 7.785], [9.933, 0.17, 5.493], [5.584, 1.065, 10.374], [9.016, 1.282, 6.209], [2.2, 0.567, 12.651], [6.062, 6.858, 5.986], [10.438, 0.403, 10.178], [9.345, 1.273, 7.83], [4.539, 5.926, 8.052], [3.34, 7.464, 9.829], [2.402, 7.455, 7.521], [7.136, 5.987, 11.689], [9.585, 5.311, 5.318], [8.782, 5.505, 15.152], [1.815, 3.131, 11.762], [4.741, 8.423, 7.573], [2.675, 5.566, 11.565], [8.972, 0.142, 11.001], [5.104, 2.772, 8.674], [2.884, 7.218, 11.358], [5.697, 9.625, 5.496], [1.774, 3.389, 8.029], [9.793, 6.428, 11.98], [5.662, 4.224, 6.56], [3.055, 2.644, 14.115], [3.788, 7.325, 8.328], [7.875, 10.224, 9.879], [4.082, 4.186, 23.201], [7.582, 9.438, 23.219], [5.831, 1.521, 22.104], [7.582, 0.406, 21.826], [4.092, 6.924, 18.073], [6.84, 2.787, 13.394], [5.833, 8.144, 23.588], [4.083, 2.932, 21.616], [7.585, 8.187, 21.634], [9.327, 9.531, 19.678], [0.464, 4.609, 17.811], [5.829, 5.333, 23.633], [5.828, 0.087, 23.64], [5.728, 1.174, 15.454], [5.945, 1.769, 20.035], [2.142, 5.965, 18.073], [4.093, 8.227, 19.6], [5.889, 5.674, 18.246], [5.811, 7.058, 20.039], [4.082, 0.405, 21.819], [7.647, 2.135, 15.481], [0.636, 3.134, 19.412], [4.081, 9.44, 23.216], [0.581, 0.406, 21.82], [0.581, 4.187, 23.206], [7.562, 2.967, 19.421], [4.084, 8.185, 21.632], [5.746, 0.131, 17.287], [7.58, 4.185, 23.204], [0.419, 7.143, 18.089], [2.332, 0.09, 23.637], [7.396, 7.107, 18.106], [7.202, 1.815, 17.561], [4.207, 1.522, 18.013], [2.333, 6.775, 22.113], [9.328, 2.894, 23.579], [9.339, 1.853, 19.787], [5.607, 4.204, 19.507], [4.143, 2.818, 19.54], [0.537, 8.546, 19.53], [9.335, 8.146, 23.589], [9.264, 5.761, 18.435], [2.186, 6.684, 16.2], [1.028, 1.912, 17.798], [7.582, 5.661, 21.821], [9.331, 1.524, 22.108], [9.002, 6.554, 16.362], [9.333, 6.777, 22.114], [2.333, 5.334, 23.634], [2.481, 9.532, 19.582], [7.641, 4.543, 18.087], [9.234, 7.056, 19.994], [2.32, 1.748, 19.981], [2.333, 2.894, 23.572], [0.577, 2.933, 21.622], [9.333, 0.089, 23.641], [2.332, 1.523, 22.102], [7.581, 2.934, 21.619], [9.45, 4.297, 19.795], [9.331, 5.334, 23.634], [0.583, 5.658, 21.82], [2.255, 6.986, 19.924], [0.582, 8.184, 21.632], [7.53, 8.569, 19.496], [0.582, 9.44, 23.215], [5.832, 6.776, 22.112], [5.83, 2.892, 23.573], [2.396, 0.414, 18.12], [9.513, 1.785, 15.994], [5.11, 5.14, 16.53], [4.083, 5.659, 21.815], [2.332, 8.146, 23.586], [2.66, 4.184, 19.014], [6.486, 10.042, 14.222], [-0.033, 9.004, 14.702], [3.577, 10.013, 16.681], [4.327, 7.228, 15.749], [0.781, 9.659, 17.669], [8.121, 6.665, 14.06], [1.058, 9.807, 11.783], [3.749, 0.448, 14.581], [8.078, 0.496, 14.365], [0.647, 3.241, 15.948], [0.474, 2.183, 13.777], [9.414, 0.552, 17.933], [7.638, 9.672, 17.666], [9.969, 0.444, 14.527], [5.151, 3.973, 14.636], [9.723, 7.971, 13.223], [0.733, 8.1, 16.279], [7.678, 8.128, 16.442], [9.561, 9.592, 12.05], [0.492, 4.714, 12.801], [5.992, 8.921, 15.772], [5.547, 9.502, 19.082], [7.802, 4.238, 15.321]]}, "run_times": ["melt and quench of 2 cells with the learned potential PET-MAD, 64 runs (168 atoms): 3,122 to 6,261 s each on 4 vCPUs (AMD EPYC, Intel Xeon).", "r²SCAN relaxation, 127 runs (168 atoms): 114 to 1,164 s each on 16 vCPUs (AMD EPYC, Intel Xeon).", "HSE06 single point, 4 runs (168 atoms): 612 to 856 s each on 16 vCPUs (AMD EPYC, Intel Xeon)."]}